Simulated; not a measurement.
{"material": "Pm-3m Pd₃Sn(100) on Cmcm LaRh(010)", "family": "joints between two conductors", "design": {"substrate": "LaRh", "film": "Pd3Sn", "fit": 1}, "method": "One abrupt interface between two stoichiometric slabs in vacuum, at 0 K, with the film strained to the substrate. Indices are on the axes of each space group's standard setting. Each crystal was relaxed beforehand in r²SCAN+rVV10 in VASP. The learned potential PET-MAD ranked its faces and endings, and with D3 chose the arrangement, and but for magnetic metals and some other magnets set the film's thinning and inner displacements and each slab's far face, which DFT holds as they are. r²SCAN+rVV10 in our DFT code (PAW, 480 eV, dipole correction) relaxed up to 6 Å on each side of the interface, and the same atoms of each slab alone, for up to three pairs of endings. The values are those of the pair with the highest work of separation less the cost of its two cuts, which is the potential's less what the bare slabs gain in DFT.", "check_against_measurements": {"summary": "The works were compared with published values for 30 pairs. The 6 pairs of solid elements, whose values rest on estimated surface energies, were 0.27 J/m² off (root mean square), but the 24 of a metal on a carbide, nitride or boride, mostly measured as liquid drops and then raised by 28% (the median by which the solid metals' calculated surface energies exceed their liquids' measured surface tensions), were 1.3 J/m² too high on average, and their differences hardly beat predicting none (1.15 against 1.26 J/m²). The work functions of 41 faces, nearly all of elements, were 0.31 eV off, and 0.11 eV too low on average. Works between other compounds, and the distance, are unchecked. About a fifth of the library was added after this comparison: most of its magnets, ordered alloys and semimetals, every crystal of over 24 atoms, and those with Pr, Nd or a noble gas.", "properties": {"work of separation": {"bar": "missed, with an error in a change of 1.18 J/m², against a bar of 0.45 and 1.44 for predicting no change", "least_change_taken_as_resolved": "1.45 J/m²"}, "contact potential": {"bar": "missed, with an error in a change of 0.41 eV, against a bar of 0.30 and 0.82 for predicting no change", "least_change_taken_as_resolved": "0.45 eV"}}}, "warnings": ["Nothing tests how far the two crystals would react in time, or whether this interface could be grown. Other faces, endings or oxygen contents can give very different values."], "substrate": {"formula": "LaRh", "space_group": "Cmcm", "lattice_lengths_A": [3.966, 11.513, 4.098], "face": "(010)", "cells_in_the_ending": 1, "outer_planes_before_relaxing": "La, Rh at 0.6 Å, Rh at 2.6 Å", "on_the_relaxed_bare_face": "each element's outermost atom lies at a depth of 0.0 Å for La and 0.6 Å for Rh", "bare_work_function_eV": 2.91}, "film": {"formula": "Pd3Sn", "space_group": "Pm-3m", "lattice_lengths_A": [3.993, 3.993, 3.993], "face": "(100)", "cells_in_the_ending": 1, "outer_planes_before_relaxing": "Pd₂, PdSn at 2.0 Å", "on_the_relaxed_bare_face": "each element's outermost atom lies at a depth of 0.0 Å for Pd and 1.8 Å for Sn", "note": "The lattice lengths are the unstrained crystal's, and the bare levels the strained film's.", "bare_work_function_eV": 5.02}, "fit": "1 cell of Pd₃Sn(100) on 1 of LaRh(010), with [001] along [100], in 16.3 Å² and 20 atoms; the film is strained by +2.6% and −0.7% in the plane and −0.9% along its normal", "values": {"work_of_separation_J_per_m2": 3.15, "shortest_distance_across_A": 2.93, "contact_potential_eV": 2.11}, "standard_errors": {}, "definitions": {"work_of_separation_J_per_m2": "The energy to part the interface into two relaxed slabs, with the film still strained.", "shortest_distance_across_A": "The shortest distance between an atom of the substrate and one of the film.", "contact_potential_eV": "The film's work function less the substrate's, on the bare faces that join."}, "search": ["the learned potential PET-MAD, with D3's dispersion, relaxed 32 placings of 2 pairs of endings, and has a work of separation of 3.42 J/m² for this one", "LaRh ends, before relaxing and in one cell of its face, in La, Rh at 0.6 Å, Rh at 2.6 Å", "Pd₃Sn ends, before relaxing and in one cell of its face, in Pd₂, PdSn at 2.0 Å"], "other_endings": ["in the same DFT with Pd₃Sn ending in PdSn, Pd₂ at 2.0 Å, which ranks 1.09 J/m² behind: contact potential +1.25 eV and work of separation 2.05 J/m², with a bare work function of 4.16 eV for Pd₃Sn and Pd–La nearest across (its joined cell's furthest atom, of Pd, moved 0.19 Å)"], "bonding": "shortest distance across 2.93 Å (Pd–La, the film's atom first); contacts within 1.17 times their covalent radii and 0.7 Å of both atoms' shortest: Pd–La 24.6 per nm² at 2.93–2.95 Å, Pd–Rh 24.6 per nm² at 3.00–3.07 Å", "structure": {"cell_A": [[3.966, 0.0, 0.0], [0.0, 4.098, 0.0], [0.0, 0.0, 33.6]], "symbols": "La Rh Rh La La Rh Rh La Pd Sn Pd Pd Pd Sn Pd Pd Pd Sn Pd Pd", "substrate_atoms": 8, "positions_from_the_learned_potential_A": [[1.98, 1.03, 6.59], [3.95, 3.07, 7.17], [3.97, 1.02, 9.17], [1.98, 3.08, 9.7], [0.01, 1.03, 12.16], [1.99, 3.08, 12.72], [1.97, 1.04, 15.0], [3.96, 3.09, 15.07], [1.99, 1.04, 27.01], [0.01, 3.09, 26.98], [1.99, 3.09, 25.07], [0.01, 1.04, 25.07], [1.99, 1.04, 23.1], [0.01, 3.09, 23.07], [1.99, 3.09, 21.13], [0.0, 1.04, 21.14], [1.99, 1.04, 19.18], [0.01, 3.09, 19.16], [1.98, 3.09, 17.25], [0.0, 1.04, 17.21]], "relaxed_positions_A": [[1.98, 1.03, 6.59], [3.95, 3.07, 7.17], [3.97, 1.02, 9.17], [1.98, 3.08, 9.7], [-0.0, 1.03, 12.23], [1.98, 3.08, 12.8], [1.98, 1.03, 15.07], [3.97, 3.08, 15.19], [1.98, 1.04, 27.11], [0.0, 3.09, 27.08], [1.99, 3.09, 25.17], [0.0, 1.04, 25.18], [1.98, 1.04, 23.21], [0.0, 3.09, 23.17], [1.98, 3.09, 21.23], [-0.0, 1.04, 21.24], [1.98, 1.04, 19.27], [-0.0, 3.09, 19.29], [1.98, 3.09, 17.36], [-0.0, 1.04, 17.32]], "largest_force_eV_per_A": 0.02}, "run_times": ["structure search with the learned potential PET-MAD and D3 (20 atoms): 88 s on 16 vCPUs (AMD EPYC).", "r²SCAN+rVV10 relaxation of a slab in our DFT code, 5 runs (8 to 20 atoms): 35 to 83 s each on 16 vCPUs (Intel Xeon).", "r²SCAN+rVV10 single point of a slab in our DFT code, 5 runs (8 to 20 atoms): 15 to 50 s each on 16 vCPUs (Intel Xeon)."]}